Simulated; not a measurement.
{"formula": "Ba4Ir2O9", "space_group": "P-3m1", "property": "surface energy and work function", "of": {"face": "(0 0 0 1)", "terminations": ["BaO3, with Ir at 1.07 Å beneath it as cut", "Ba, with BaO3 at 1.78 Å beneath it as cut"]}, "method": {"name": "r²SCAN on a slab", "program": "dft", "known_error": "In our r²SCAN tests on four faces of Fe and Ni, work functions were 0.25 to 1.0 eV too low, and Fe's mean surface energy matched measurement; other magnets' are untested."}, "notes": ["Those differ slightly, which adds to the error of any difference between the runs, and can by itself fail a check.", "The slab was started in the crystal's magnetic order, and no other was tried at the face.", "The surface stress is rough: in our test on one face of a metal, it went from 0.8 to 1.9 N/m with the mesh and the thickness.", "The moments are sizes, for each element's outermost atoms, however deep those lie. Each is within a sphere whose radius is about 0.4 of its atom's shortest bond, so a change in that bond at the face changes the value by that alone.", "The cut breaks 10.1 Ba–O (2.53 Å) bonds per nm², for the two new faces together.", "The slab's two sides differ, so its energy and stress are their means, and any pair of numbers is in the order of the terminations.", "The slab is bare and stoichiometric. A learned potential (PET-OMat) chose its cut and starting positions, from which r²SCAN relaxed it, with its middle held. A reconstruction may have been missed, and no other thickness was tried.", "The values leave out spin–orbit coupling.", "The remaining notes are on the crystal's structure and ground state.", "Without a U, r²SCAN can turn an insulating oxide or halide with moments into a metal.", "The magnetic orders were compared without spin–orbit coupling, which is strong on Ir, and can change which is lowest.", "r²SCAN can give a metal moments that are too large, or that the real one lacks, and can choose the wrong order."], "caution": "The crystal's structure or ground state is in some doubt; see the notes after the results.", "values": {"mean_surface_energy_J_per_m2": 0.79, "work_function_eV": [3.84, 2.02], "mean_tensile_surface_stress_averaged_over_directions_N_per_m": 0.9, "outer_atoms_move_out_from_slab_middle_A": [{"O": -0.08, "Ba": 0.07}, {"Ba": -0.16}], "moment_within_spheres_of_topmost_atoms_μB": [{"Ir": 0.95}, {"Ir": 0.56}], "their_moment_within_spheres_in_the_crystal_μB": [{"Ir": 0.8}, {"Ir": 0.8}]}, "structure": {"cell": {"a": 5.855, "c": 8.039}, "sites": [["Ba", "1a", 0, 0, 0], ["Ba", "1b", 0, 0, 0.5], ["Ba", "2d", "1/3", "2/3", 0.2745], ["Ir", "2d", "1/3", "2/3", 0.8539], ["O", "3e", 0.5, 0, 0], ["O", "6i", 0.1791, 0.8209, 0.7198]], "relaxed_in": "r²SCAN", "starting_structure": "a calculated one, made by putting other elements into a structure from the Materials Project or the Crystallography Open Database and relaxing it with the learned potential PET-OMat", "slab": {"atoms": 30, "thickness_A": 16.1, "surface_cell": {"a": 5.85, "b": 5.85, "gamma": 120.0}}}, "ground_state": {"method": "r²SCAN", "program": "dft", "energy_above_hull_meV_per_atom": 24, "magnetic_order": "ferromagnetic", "kind_of_order_is_decided_in_this_method": false}, "notes_on_the_results": {"notes": ["Another cut of this face gives 0.72 J/m².", "The remaining notes are on the crystal's structure and ground state.", "The magnetic order is undecided, since the lowest states are too close to rank with confidence.", "The Ir ions lie on a symmetry axis and, by a rough count from the net moment, may have their d level partly filled, and no run started from a Jahn–Teller distortion that alternates from ion to ion. So r²SCAN could have missed a gap that needs such a distortion, or an order of the orbitals or charges.", "Spin–orbit coupling takes the ground state's density of states at the Fermi level from 0.17 to 0.21 per eV per atom.", "By the formula's charges, its Ir has four 5d electrons, and in an octahedron spin–orbit coupling usually leaves such an ion with no moment (J = 0). So the real crystal may well have no moments on Ir, and no order of them. In our tests K₂OsBr₆ and Ba₂YIrO₆ kept their moments even with the coupling, though both are really non-magnetic (Warzanowski et al., doi:10.1103/PhysRevB.108.125120, 2023; and Hammerath et al., arXiv:1707.06027, 2017)."]}, "run_times": {"this_property": ["The learned potential PET-OMat, first guess at the structure, which DFT may not use (15 atoms): 10 s on 4 vCPUs (AMD EPYC).", "The learned potential PET-OMat, screening and relaxations of candidate slabs, 3 runs (at most 96 atoms): from 1.9 min (1 face) to 9.7 min (12 faces) on 16 vCPUs, summing to 15 min.", "r²SCAN relaxation in a fixed cell, 3 runs (spin-polarised, cell with vacuum): from 2.5 min (60 atoms, 28 k-points, 6 steps) to 4.3 min (45 atoms, 35 k-points, 7 steps) on 16 vCPUs, summing to 11 min.", "r²SCAN single point, 7 runs (spin-polarised): from 20 s (15 atoms, 900 k-points) to 6.4 min (60 atoms, 50 k-points, cell with vacuum) on 16 vCPUs, summing to 20 min.", "r²SCAN relaxation in a fixed cell (30 atoms, 49 k-points, spin-polarised, cell with vacuum, 6 steps): 4.5 min on 16 vCPUs (AMD EPYC).", "r²SCAN single point (30 atoms, 100 k-points, spin-polarised, cell with vacuum): 3.5 min on 16 vCPUs (AMD EPYC).", "Together these used 14 vCPU-hours.", "These runs were for 4 cuts of its faces together."]}}